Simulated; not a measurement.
{"formula": "GaTe", "space_group": "P6_3/mmc", "property": "relaxed structure and formation energy", "method": {"name": "r²SCAN+rVV10", "program": "dft", "known_error": "On layered crystals in our tests, it missed measured formation enthalpies by 0.08 eV per atom and volumes by 1.9% on average. Its competing phases and elements may have used one too. Put on one zero, their energies agreed within 0.13 meV per atom in nine of ten, but about one magnetic run in fifty ended in another state."}, "notes": ["A learned potential took the relaxation's first steps, and DFT finished it. No distortion of lower symmetry was looked for, except any that an order of spins or orbitals brings, so the crystal may be unstable against one.", "The values with spin–orbit coupling rest on a further run, with no atom moved. All the others leave it out.", "The hull is built from a list of measured and predicted phases of these elements, in the same method. Most of those were relaxed by a learned potential and then loosely by DFT, which in a few left the potential's cell as it was.", "The formation energy is relative to α-Ga and trigonal Te.", "Without spin–orbit coupling, a narrow gap in r²SCAN+rVV10 of a compound of Sb, Te, Hg or Tl can be too wide as well as too narrow."], "caution": "Some of these results are doubtful; see the notes after them.", "structure": {"cell": {"a": 4.068, "c": 16.986}, "sites": [["Ga", "4f", "1/3", "2/3", 0.1786], ["Te", "4f", "1/3", "2/3", 0.6044]], "relaxed_in": "r²SCAN+rVV10", "before_relaxation": {"source": "a calculated one from the Materials Project", "space_group": "P6_3/mmc", "cell": {"a": 4.094, "c": 17.52}, "sites": [["Ga", "4f", "1/3", "2/3", 0.1803], ["Te", "4f", "1/3", "2/3", 0.6087]]}}, "values": {"formation_energy_eV_per_atom": -0.412, "energy_above_hull_meV_per_atom": 0, "cohesive_energy_eV_per_atom": 3.18, "band_gap_eV": 0.5, "gap_is_direct": false, "least_direct_gap_eV": 1.15, "density_g_per_cm3": 5.38, "volume_Å3_per_atom": 30.43, "magnetic_order": "none", "formation_energy_with_spin_orbit_eV_per_atom": -0.405, "band_gap_with_spin_orbit_eV": 0.41, "least_direct_gap_with_spin_orbit_eV": 1.06, "dimensions_of_bonding": 2, "is_polar": false, "nearest_neighbours_Å": {"Ga–Ga": 2.43, "Ga–Te": 2.66}, "neighbours": {"Ga": "1 Ga at 2.43 Å and 3 Te at 2.66 Å [GaTe₃, with angles of 100°]", "Te": "3 Ga at 2.66 Å"}, "lowest_mixture_of_other_formulas": [{"formula": "Ga7Te10", "space_group": "R32", "share_of_atoms": 0.85, "formation_energy_eV_per_atom": -0.388, "structure_is_from": "the Materials Project"}, {"formula": "Ga", "share_of_atoms": 0.15}], "energy_above_that_mixture_meV_per_atom": -83}, "measured": ["Measured on GaTe (monoclinic, C2/m): density 5.44 g/cm³.", "Measured on GaTe (C2/m): formation enthalpy -78.8 kJ/mol (298 K, calorimetry).", "Measured on GaTe (C2/m): formation enthalpy -78 kJ/mol (298 K, calorimetry).", "Measured on GaTe (P63/mmc): smallest direct gap 1.45 eV (film, optical transmission).", "Measured on GaTe (C2/m): volume 29.94 Å³/atom (diffraction)."], "notes_on_the_results": {"notes": ["With a gap as narrow as this crystal's, r²SCAN+rVV10 can put the wrong valley lowest, as it does in Ge.", "Through its 3 Te, Ga shares corners with 6 Ga (Ga–Te–Ga 100°).", "The strongest bonds, judged by their lengths, form layers, and the shortest contact between those is Te–Te at 4.25 Å.", "Another structure of this formula, a measured one (COD 2107252) in space group C2/m, lies 4 meV per atom below the crystal, which counts as a tie, and has nearly the same volume.", "The relaxed crystal is itself among the listed phases, one from the Materials Project, and the Materials Project or the COD lists a sample in its space group.", "No moments survive from a start with parallel spins.", "The band gap is indirect, from Γ to M. The least direct gap lies at Γ."]}, "run_times": {"relaxation_and_ground_state": ["r²SCAN+rVV10 single point, 2 runs (8 atoms, 72 k-points): 8 s and 11 s (spin-polarised) on 4 vCPUs (AMD EPYC).", "r²SCAN+rVV10 relaxation (8 atoms, 98 k-points, 7 steps): 13 s on 4 vCPUs (AMD EPYC).", "r²SCAN+rVV10 relaxation (8 atoms, 243 k-points, 5 steps): 6 s on 16 vCPUs (AMD EPYC).", "r²SCAN+rVV10 single point with band energies (8 atoms, 128 k-points, bands at 79 k-points): 7 s on 16 vCPUs (AMD EPYC).", "r²SCAN+rVV10 single point with band energies, 2 runs (8 atoms, 128 k-points): 10 s (bands at 10 k-points) and 12 s (bands at 18 k-points) on 4 vCPUs (AMD EPYC).", "r²SCAN+rVV10+SOC single point with band energies (8 atoms, 72 k-points, bands at 9 k-points): 7 s on 16 vCPUs (AMD EPYC).", "Together these used 8.9 vCPU-minutes."]}}